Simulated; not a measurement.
{"formula": "MgBeSi2P4", "space_group": "I-4", "property": "lattice thermal conductivity", "of": {"temperature_K": 300}, "method": {"name": "the phonons' Boltzmann equation with three-phonon, four-phonon and isotope scattering, and wave-like tunnelling between branches, on forces from r²SCAN", "program": "The DFT code, phono3py 4.13 and FourPhonon 1.3, with our own scripts for the force constants", "known_error": "In our test of r²SCAN near 300 K on 44 crystals that are bonded in three dimensions, it lay typically 13% above single crystals' measured values and 50% above polycrystals', and one in ten was off by a factor of 2."}, "notes": ["Mg and Be are ordered here on sites with like surroundings, over which a real sample may mix them at random. The conductivity is the ordered model's. Scattering by disorder is left out, so the disordered alloy's may be several times lower, above all where it mixes unlike masses.", "The conductivity is a mean over directions, for the perfect lattice as it is at 0 K, whether or not that survives to this temperature.", "The force constants were fitted to the forces in 178 randomly displaced supercells, with Born charges found by perturbation theory with r²SCAN.", "The strongest bonds set the cubic forces' share, which says little of a loosely held atom.", "The carriers' medians are weighted by the heat that each mode carries, and that of the free path needn't be the product of the other two. These medians follow whichever modes still carry the heat, so more scattering can raise them.", "Branches are counted from the lowest at each wavevector.", "The phonons' mesh has 1,210 wavevectors, and a listed mode's share of the heat is that of all its equivalent wavevectors together. The modes nearest Γ also stand for the longer waves that the mesh misses, so their shares, and those of the lowest frequencies, depend on the mesh.", "The grains' walls are taken to scatter every phonon. The values by axis within one grain have the bulk crystal's tunnelling.", "An element's sites are numbered in the order in which the structure lists them.", "Wavevectors q are in the reciprocal axes of the conventional cell.", "The remaining notes are on the crystal's structure and ground state.", "The gap in r²SCAN is typically 20 to 30% too narrow, by our tests."], "structure": {"cell": {"a": 5.368, "c": 10.417}, "sites": [["Mg", "2a", 0, 0, 0], ["Be", "2c", 0, 0.5, 0.25], ["Si", "2b", 0, 0, 0.5], ["Si", "2d", 0, 0.5, 0.75], ["P", "8g", 0.2288, 0.2354, 0.3657]], "relaxed_in": "r²SCAN", "starting_structure": "a calculated one from the Open Quantum Materials Database"}, "values": {"conductivity_W_per_m_K": 36, "conductivity_by_axis_W_per_m_K": {"a": 36, "b": 36, "c": 37}, "isotopically_pure_conductivity_W_per_m_K": 37, "conductivity_in_100_nm_grains_W_per_m_K": 14, "conductivity_by_axis_within_one_100_nm_grain_W_per_m_K": {"a": 15, "b": 15, "c": 13}, "frequency_below_which_heat_is_carried_in_100_nm_grains_cm-1": {"50%": 120, "90%": 239}, "percent_of_heat_by_the_lowest_three_branches_in_100_nm_grains": 59, "lattice_thermal_diffusivity_mm2_per_s": 21, "isochoric_heat_capacity_MJ_per_m3_K": 1.76, "heat_carriers": {"median_free_path_nm": 210, "median_speed_km_per_s": 4.1, "median_lifetime_ps": 45, "percent_of_heat_capacity_that_carries_half_the_heat": 1.4}, "frequency_below_which_heat_is_carried_cm-1": {"50%": 87, "90%": 187}, "percent_of_heat_by_frequency_cm-1": {"0 to 50": 19, "50 to 75": 20, "75 to 100": 21, "100 to 125": 15, "125 to 150": 6, "150 to 175": 6, "175 to 200": 5, "200 to 225": 3, "over 225": 5}, "percent_of_heat_by_branch": {"1": 29, "2": 28, "3": 24, "4": 2, "5": 4, "6": 2, "7 to 24": 11}, "modes_that_carry_the_most_heat": [{"branch": 3, "at": "q = (1/11, 0, 1/5)", "equivalent_wavevectors": 8, "frequency_cm-1": 70, "speed_km_per_s": 7.9, "lifetime_ps": 73, "percent_of_heat": 3.7}, {"branch": 3, "at": "q = (1/11, 0, 0)", "equivalent_wavevectors": 4, "frequency_cm-1": 43, "speed_km_per_s": 7.5, "lifetime_ps": 110, "percent_of_heat": 2.7}, {"branch": 1, "at": "q = (1/11, 0, 1/5)", "equivalent_wavevectors": 8, "frequency_cm-1": 33, "speed_km_per_s": 3.8, "lifetime_ps": 200, "percent_of_heat": 2.3}, {"branch": 3, "at": "q = (0, 0, 1/5)", "equivalent_wavevectors": 2, "frequency_cm-1": 49, "speed_km_per_s": 7.5, "lifetime_ps": 160, "percent_of_heat": 2.3}, {"branch": 3, "at": "q = (1/11, 1/11, 1/5)", "equivalent_wavevectors": 8, "frequency_cm-1": 87, "speed_km_per_s": 8.1, "lifetime_ps": 45, "percent_of_heat": 2.1}, {"branch": 2, "at": "q = (1/11, 1/11, 1/5)", "equivalent_wavevectors": 8, "frequency_cm-1": 44, "speed_km_per_s": 4.2, "lifetime_ps": 150, "percent_of_heat": 1.8}, {"branch": 2, "at": "q = (1/11, 0, 0)", "equivalent_wavevectors": 4, "frequency_cm-1": 30, "speed_km_per_s": 5.1, "lifetime_ps": 140, "percent_of_heat": 1.7}, {"branch": 2, "at": "q = (1/11, 0, 1/5)", "equivalent_wavevectors": 8, "frequency_cm-1": 44, "speed_km_per_s": 5.1, "lifetime_ps": 78, "percent_of_heat": 1.6}], "heat_capacity_weighted_anharmonic_linewidth_percent_of_frequency": 0.41, "cubic_forces_at_classical_thermal_displacements_percent_of_harmonic": 15, "four_phonon_percent_of_heat_carrying_phonons_scattering": 6, "tunnelling_percent_of_conductivity": 0}, "ground_state": {"method": "r²SCAN", "program": "dft", "energy_above_hull_meV_per_atom": 54, "magnetic_order": "none"}, "notes_on_the_results": {"notes": ["The conductivity would be 6% higher without four-phonon scattering, and 1% lower in the relaxation-time approximation.", "Our own correction for the longest sound waves, which phono3py's mesh samples poorly, gives 11% of the conductivity.", "By the fitted force constants, the lowest optical mode at Γ is 151 cm⁻¹, moving the atoms mostly perpendicular to c, with 57% of its kinetic energy on P, 26% on Mg and 12% on Si (11% on Si2); and the lowest mode of the waves that double the cell, at q = (1/2, 1/2, 0), is 109 cm⁻¹, moving the atoms mostly perpendicular to c, with 52% of its kinetic energy on P, 32% on Mg and 15% on Si (15% on Si1).", "A separate calculation of its harmonic spectrum, by frozen waves, found no imaginary mode at its own wavevectors."]}, "run_times": {"this_property": ["Drawing of randomly displaced supercells: 2 s on 4 vCPUs (AMD EPYC).", "r²SCAN single point, 52 runs: from 6 s (24 atoms, 32 k-points) to 16 s (40 atoms, 24 k-points) on 16 vCPUs, summing to 8.0 min.", "r²SCAN single point, 130 runs: from 7 s (24 atoms, 12 k-points) to 22 s (40 atoms, 9 k-points) on 4 vCPUs (AMD EPYC), summing to 30 min.", "r²SCAN DFPT permittivity and Born charges with their ground state (8 atoms, 5×5×5 k-mesh, further k-points of its own for the field's response): 12 s on 16 vCPUs (AMD EPYC).", "phono3py and FourPhonon, phonon Boltzmann transport with three-phonon scattering and randomly sampled four-phonon processes, after a fit of force constants to given forces (8 atoms, 1,210 three-phonon q-points): 3.0 min on 16 vCPUs (AMD EPYC).", "Together these used 5.0 vCPU-hours."]}}